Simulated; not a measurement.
{"formula": "BaMn2Am2O7", "space_group": "I4/mmm", "property": "relaxed structure and formation energy", "method": {"name": "r²SCAN+U (U = 1.7 eV on Mn)", "program": "dft", "known_error": "On oxides and halides with a U in our tests, it missed measured formation enthalpies by 0.03 eV per atom and volumes by 1% on average."}, "notes": ["DFT took every step of the relaxation. No distortion of lower symmetry was looked for, except any that an order of spins or orbitals brings, so the crystal may be unstable against one.", "The values with spin–orbit coupling rest on a further run, with no atom moved and the spins started along c. All the others leave it out. With Pa to Cm we haven't tested the coupling's effect on the formation energy against measurement, and it can differ much between functionals and between programs.", "The hull is built from a list of measured and predicted phases of these elements, in the same method. Most of those were relaxed by a learned potential and then loosely by DFT, which in a few left the potential's cell as it was.", "The energies of the metals with a U, and of O₂, F₂ and Cl₂, each have a shift that is fitted to measured formation enthalpies.", "The density takes Am's mass number as 243.", "The states at the Fermi level are averaged over about 0.1 eV.", "A label such as O1 counts that element's sites, in the structure's order.", "Nearly all the compounds of Am from which the hull is built are copies of like elements' compounds, so a missing competing phase is likelier than usual.", "A partly filled 5f shell has several states in r²SCAN, and a calculation can end in one that is up to 0.1 eV per atom above the lowest, with another gap and another ranking of the magnetic orders. In our tests against measurement, r²SCAN bound trivalent americium too weakly, by about 0.8 eV for each Am atom, and tetravalent by 0.4. So it can make americium divalent where it really isn't.", "The moments on americium are the spins alone, without the orbital moment. In trivalent americium, the usual kind, the orbital moment cancels the spin, so americium may really have no moment.", "Americium has no stable isotope, so this crystal is radioactive.", "r²SCAN puts the filled 5f levels of americium too high and the empty ones too low, which can close a gap.", "r²SCAN+U can choose the wrong magnetic order, or give one to a crystal that really has none."], "caution": "Some of these results are doubtful; see the notes after them.", "structure": {"cell": {"a": 3.907, "c": 20.308}, "sites": [["Ba", "2a", 0, 0, 0], ["Mn", "4e", 0, 0, 0.3996], ["Am", "4e", 0, 0, 0.1817], ["O", "2b", 0, 0, 0.5], ["O", "4e", 0, 0, 0.2952], ["O", "8g", 0, 0.5, 0.1075]], "relaxed_in": "r²SCAN+U (U = 1.7 eV on Mn)", "before_relaxation": {"source": "a guess, made by putting other elements into another crystal's structure, with its cell estimated from like compounds, by learned potentials and a fit to DFT's volumes", "space_group": "I4/mmm", "cell": {"a": 3.887, "c": 20.097}, "sites": [["Ba", "2a", 0, 0, 0], ["Mn", "4e", 0, 0, 0.3986], ["Am", "4e", 0, 0, 0.1828], ["O", "2b", 0, 0, 0.5], ["O", "4e", 0, 0, 0.2925], ["O", "8g", 0, 0.5, 0.1104]]}}, "values": {"formation_energy_eV_per_atom": -2.756, "energy_above_hull_meV_per_atom": 59, "band_gap_eV": 0.0, "states_at_fermi_level_per_eV_per_atom": 0.23, "unenhanced_sommerfeld_coefficient_mJ_per_K2_per_mol_of_atoms": 0.53, "density_g_per_cm3": 9.05, "volume_Å3_per_atom": 12.92, "magnetic_order": "antiferromagnetic", "kind_of_order_is_decided_in_this_method": null, "net_moment_μB_per_formula_unit": 0.0, "formation_energy_with_spin_orbit_eV_per_atom": -2.777, "band_gap_with_spin_orbit_eV": 0.0, "states_at_fermi_level_with_spin_orbit_per_eV_per_atom": null, "dimensions_of_bonding": 3, "is_polar": false, "nearest_neighbours_Å": {"Mn–O": 1.96, "Am–O": 2.3, "Ba–O": 2.76}, "neighbours": {"Ba": "12 O (4 at 2.76 and 8 at 2.93 Å) [BaO₁₂ cuboctahedron]", "Mn": "6 O (4 at 1.96, 1 at 2.04 and 1 at 2.12 Å) [MnO₆ octahedron, angles 86 to 94°]", "Am": "9 O (1 at 2.30, 4 at 2.47 and 4 at 2.80 Å)", "O1": "2 Mn at 2.04 Å (180° apart) and 4 Ba at 2.76 Å", "O2": "1 Mn at 2.12 Å and 5 Am (1 at 2.30 and 4 at 2.80 Å)", "O3": "2 Mn at 1.96 Å (172° apart), 2 Am at 2.47 Å and 2 Ba at 2.93 Å"}, "shortest_distances_of_other_pairs_Å": {"Mn–Am": 3.22, "Ba–Mn": 3.43, "Ba–Am": 3.69, "Ba–Ba": 3.91, "Mn–Mn": 3.91, "Am–Am": 3.91}, "lowest_mixture_of_other_formulas": [{"formula": "BaMn2AmO5", "space_group": "P4/mmm", "share_of_atoms": 0.618, "formation_energy_eV_per_atom": -2.683, "structure_is_by_analogy": true}, {"formula": "Am11O20", "space_group": "P-1", "share_of_atoms": 0.266, "formation_energy_eV_per_atom": -3.272, "structure_is_by_analogy": true}, {"formula": "Ba4Mn3AmO12", "space_group": "R-3m", "share_of_atoms": 0.073, "formation_energy_eV_per_atom": -2.714, "structure_is_by_analogy": true}, {"formula": "Mn3O4", "space_group": "I4_1/amd", "share_of_atoms": 0.043, "formation_energy_eV_per_atom": -2.061}], "energy_above_that_mixture_meV_per_atom": 59}, "notes_on_the_results": {"notes": ["Through its 12 O, Ba shares faces with 4 Ba, 8 Mn and 2 Am, and corners with 4 Ba and 8 Am. Through its 6 O, Mn shares faces with 4 Ba and 4 Am, and corners with 5 Mn (Mn–O–Mn 172 to 180°) and 1 Am. Through its 9 O, Am shares faces with 1 Ba, 4 Mn and 4 Am, edges with 4 Am, and corners with 4 Ba, 1 Mn and 4 Am.", "The formation energy is relative to bcc Ba, Mn's fitted energy, distorted double hcp Am (antiferromagnetic in r²SCAN, unlike the real metal) and O₂'s fitted energy.", "Another structure of this formula, one built by analogy with a form of BaEu₂Mn₂O₇, in space group Cmcm, lies 11 meV per atom below the crystal. That structure has a formation energy of −2.767 eV per atom and 13.1 Å³ per atom, and is listed with 24 atoms in its primitive cell. On its own mesh of k-points, that structure's gap is zero in r²SCAN+U (a full calculation may find another magnetic order, and a gap that differs by about 1 eV).", "The relaxed crystal is itself among the listed phases, one built by analogy with a form of BaNd₂Mn₂O₇.", "The Mn ions lie on a symmetry axis and, by a rough count from the net moment, may have their d level partly filled, and no run started from a Jahn–Teller distortion that alternates from ion to ion. So r²SCAN+U could have missed a gap that needs such a distortion, or an order of the orbitals or charges.", "Occupations of the d shells' natural orbitals, out of 1 for each spin, with U = 1.7 eV on Mn: Mn, majority 0.99 × 3, 0.80, 0.69 and minority 0.20, 0.18, 0.09, 0.08 × 2.", "The electrons with a U may settle in several states, and this is the lowest that a search found in this cell.", "The crystal comes out as a metal with its U, which suits insulators: a U favours moments, and an order of charges or orbitals that would open a gap can be missed.", "In r²SCAN+U, opposed spins were also started from a structure in which octahedra of Mn had been given a Jahn–Teller distortion. Of those five starts, the lowest that still had large spins opposed to each other relaxes to a state that is ferrimagnetic, and lies 26 meV per Mn or Am atom above the ground state. From there, the ground state's own order relaxes to no clearly lower state.", "r²SCAN+U can leave a compound of trivalent Mn without a gap, and in another magnetic order, where the real one is an insulating antiferromagnet.", "No value is given for the states at the Fermi level with spin–orbit coupling, since the states vary too steeply with energy there for an average to describe them."]}, "run_times": {"relaxation_and_ground_state": ["r²SCAN+U single point, 15 runs (spin-polarised): from 18 s (12 atoms, 72 k-points) to 1.8 min (12 atoms, 128 k-points, light settings) on 4 vCPUs, summing to 12 min.", "r²SCAN+U single point, 19 runs (spin-polarised): from 21 s to 1.9 min (both of those: 24 atoms, 64 k-points, light settings) on 16 vCPUs (Intel Xeon), summing to 15 min.", "r²SCAN+U search for the lowest filling of the orbitals, 2 runs (spin-polarised, light settings): 36 s (24 atoms, 16 k-points) and 40 s (12 atoms, 25 k-points) on 4 vCPUs.", "r²SCAN+U relaxation, 8 runs (spin-polarised): from 22 s (12 atoms, 256 k-points, 2 steps) to 8.5 min (12 atoms, 256 k-points, 20 steps) on 16 vCPUs (Intel Xeon), summing to 24 min.", "r²SCAN+U single point with band energies (24 atoms, 392 k-points, bands at 96 k-points, spin-polarised): 96 s on 16 vCPUs (Intel Xeon).", "r²SCAN+U single point with density of states (24 atoms, 98 k-points, 784-point k-mesh for the density of states, spin-polarised): 27 s on 16 vCPUs (AMD EPYC).", "r²SCAN+U+SOC single point with density of states (24 atoms, 98 k-points, 784-point k-mesh for the density of states): 17 min on 16 vCPUs (Intel Xeon).", "Together these used 16 vCPU-hours."]}}